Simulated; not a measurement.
{"formula": "FeSe2", "space_group": "Pnnm", "property": "a first look at the mean thermal expansion and, from orthorhombic up, each axis's", "method": {"name": "quasi-harmonic phonons in a learned potential, starting from the crystal as relaxed in r²SCAN", "program": "the learned potential PET-OMat", "settings": {"potential": "PET-OMat"}, "run_in": "PET-OMat", "by_quantity": ["bulk modulus: PET-OMat, Reuss's bound at 300 K, on a structure that the potential relaxed and DFT didn't", "Grüneisen parameter: PET-OMat, quasi-harmonic to first order, on a structure that the potential relaxed and DFT didn't, at 300 K", "heat capacity: PET-OMat, quasi-harmonic to first order, at constant pressure, on a structure that the potential relaxed and DFT didn't, at 300 K", "linear thermal expansion: PET-OMat, quasi-harmonic to first order, on a structure that the potential relaxed and DFT didn't, at 300 K; a mean over directions", "mean linear thermal expansion: PET-OMat, quasi-harmonic to first order, on a structure that the potential relaxed and DFT didn't; a mean over directions"], "in_general": "The potential, not DFT, relaxes the crystal, whose phonons are calculated with it pulled and pushed. Grüneisen's relation gives the expansion, at the volume of 0 K. A potential's phonons can change erratically with strain. Which axis expands most is often wrong. The potential gives the forces and stresses. Our own scripts relax the crystal and take its compliance and force constants by finite differences, phonopy interpolates those, and the scripts sum over the modes.", "caveats": ["This first-order formula was chosen here over the full quasi-harmonic one because it matched measured expansions better, and this crystal may have been among those compared."]}, "caution": "Some of these results are doubtful; see the notes after them.", "structure": {"cell": {"a": 4.783, "b": 5.759, "c": 3.583}, "sites": [["Fe", "2a", 0, 0, 0], ["Se", "4g", 0.2134, 0.3697, 0]], "relaxed_in": "r²SCAN", "starting_structure": "a measured one from the Crystallography Open Database"}, "values": {"mean_linear_thermal_expansion_at_300_K_by_a_learned_potential_in_10⁻⁶/K": 10.7, "mean_linear_thermal_expansion_from_300_to_1000_K_by_a_learned_potential_in_10⁻⁶/K": 11.5, "mean_Grüneisen_parameter_at_300_K_by_a_learned_potential": 1.65, "thermal_pressure_coefficient_at_300_K_by_a_learned_potential_in_MPa/K": 3.76, "Reuss_bulk_modulus_at_300_K_by_a_learned_potential_in_GPa": "114.8 (and 119.2 at 0 K without vibrations)", "heat_capacity_at_constant_pressure_at_300_K_by_a_learned_potential_in_J/(K·mol_of_atoms)": 23.2, "thermal_expansion_along_a_at_300_K_by_a_learned_potential_in_10⁻⁶/K": 13.4, "thermal_expansion_along_b_at_300_K_by_a_learned_potential_in_10⁻⁶/K": 12.8, "thermal_expansion_along_c_at_300_K_by_a_learned_potential_in_10⁻⁶/K": 5.9}, "notes_on_the_results": {"notes": ["Thermal expansion, quasi-harmonic to first order, in the learned potential PET-OMat, which learned PBE. The potential itself relaxed the crystal, to 16.59 Å³ per atom, and every value here is for that structure, which DFT didn't relax. The phonons are on a dense mesh, with the crystal pulled and pushed a little. The axes are those of its cell in Pnnm, with a = 4.81, b = 5.77 and c = 3.59 Å. The values along them are very unsure: the length of our pulls alone can part two equivalent directions by 10 × 10⁻⁶/K, as it did when hcp Zr was treated as orthorhombic. It leaves out electrons, spins, defects, melting and other changes of phase, and any anharmonicity beyond the modes' shift with strain.", "At 300 K the mean linear coefficient is 10.7 × 10⁻⁶/K: 13.4 along a, 12.8 along b and 5.9 along c. The mean coefficient is 5.5 at 100 K, 9.5 at 200 K, 11.2 at 400 K, 11.4 at 500 K, 11.6 at 700 K, 11.7 at 1000 K and 11.7 at 1300 K, and averages 11.5 from 300 to 1000 K. The modes and the stiffness are kept as at 0 K, so a real crystal's coefficient usually rises further when hot.", "At 300 K the coefficient is the mean Grüneisen parameter, 1.65, times the heat capacity, 2.27 J/(K cm³), over three times the bulk modulus, 117.1 GPa by Reuss's bound, all at the volume that zero-point motion gives at 0 K. The first two multiply to the thermal pressure coefficient, by which the pressure rises at fixed volume: 3.76 MPa/K.", "The lowest third of the modes, at 140 cm⁻¹ on average and with 84% of their kinetic energy on Se, have a Grüneisen parameter of 1.24, and add 2.8 × 10⁻⁶/K to the mean coefficient. For the middle third (209 cm⁻¹, 89% on Se) those are 1.64 and 3.6, and for the highest (277 cm⁻¹, 73% on Fe) 2.12 and 4.3.", "If the cell were held, the thermal pressure would grow by 3.78 along a, 4.37 along b and 3.09 along c, in MPa/K. The compliances that turn that into strain, at the volume of 0 K, are S₁₁ = 5.46, S₂₂ = 3.87, S₃₃ = 4.86, S₁₂ = −0.53, S₁₃ = −1.60 and S₂₃ = −0.69 per TPa.", "Zero-point motion changes the static crystal's volume by +0.56%, and warming to 300 K by a further +0.60%. That takes the bulk modulus from the static crystal's 119.2 GPa to 114.8. The heat capacity at 300 K is 22.8 J/(K·mol of atoms) at constant volume, and 23.2 at constant pressure."], "on_the_method": {"caveats": ["The phonons are on a dense mesh, with the crystal pulled and pushed a little. The axes are those of its cell in Pnnm, with a = 4.81, b = 5.77 and c = 3.59 Å. The values along them are very unsure: the length of our pulls alone can part two equivalent directions by 10 × 10⁻⁶/K, as it did when hcp Zr was treated as orthorhombic. It leaves out electrons, spins, defects, melting and other changes of phase, and any anharmonicity beyond the modes' shift with strain."]}}, "run_times": {"this_calculation": ["The learned potential PET-OMat, relaxation (6 atoms): 16 s on 4 vCPUs (AMD EPYC).", "The learned potential PET-OMat, relaxation, and quasi-harmonic phonons in supercells (6-atom unit cell): 2.7 min on 4 vCPUs (AMD EPYC).", "Together these used 12 vCPU-minutes."]}}